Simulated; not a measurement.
{"formula": "CsCo2InCl8", "space_group": "R-3", "property": "refractive index and optical absorption", "method": {"name": "r²SCAN+U+rVV10 by independent particles, moved to HSE06's gap, without excitons, local fields, phonons or spin–orbit coupling", "program": "dft", "known_error": "We have no test on magnets, and in our tests on 54 other crystals with direct gaps over 1.2 eV, it missed the refractive index measured below the gap by 3% on average."}, "notes": ["In a magnet one shift for all transitions is crude, and those within an ion's own shell, which colour many such crystals, are missing.", "Spin–orbit coupling, which is left out, may change the gap and this spectrum.", "The onsets share the error of HSE06's gap. In our tests on 44 magnetic insulators of 3d metals, HSE06 missed the measured gap, mostly an edge of absorption, by 0.7 eV on average, and was usually too wide.", "The remaining notes are on the crystal's structure and ground state.", "In our tests on five chlorides and bromides, the gap in r²SCAN with a U was up to 1.5 eV too narrow.", "r²SCAN+U+rVV10 can choose the wrong magnetic order, or give one to a crystal that really has none."], "caution": "The crystal's structure or ground state is in some doubt; see the notes after the results.", "values": {"refractive_index_at_long_wavelengths": 1.8, "electronic_permittivity": 3.24, "refractive_index_at_589_nm": 1.84, "refractive_index_at_589_nm_by_polarisation": {"across c": 1.83, "along c": 1.85}, "birefringence_at_long_wavelengths": 0.017, "birefringence_at_589_nm": 0.024, "abbe_number": 29, "onset_of_direct_absorption_at_1_per_μm_eV": 3.87, "onset_above_band_gap_eV": 0.13, "onset_of_direct_absorption_at_10_per_μm_eV": 4.36, "direct_absorption_at_589_nm_per_μm": 0, "efficiency_of_an_ideal_solar_cell_0.5_μm_thick_by_direct_absorption_percent": 0.2}, "structure": {"cell": {"a": 6.305, "c": 27.314}, "sites": [["Cs", "3a", 0, 0, 0], ["Co", "6c", 0, 0, 0.2452], ["In", "3b", 0, 0, 0.5], ["Cl", "6c", 0, 0, 0.3259], ["Cl", "18f", 0.017, 0.336, 0.5534]], "relaxed_in": "r²SCAN+U+rVV10 (U = 2.3 eV on Co)", "starting_structure": "a calculated one from the Alexandria database"}, "ground_state": {"method": "r²SCAN+U+rVV10", "program": "dft", "energy_above_hull_meV_per_atom": 61, "magnetic_order": "antiferromagnetic", "kind_of_order_is_decided_in_this_method": false}, "notes_on_the_results": {"notes": ["Every transition is moved up by 0.88 eV, which makes the least direct gap 3.76 eV, as in HSE06. The band gap in HSE06 is 3.74 eV, and without phonons nothing is absorbed between the two.", "The transition across r²SCAN+U+rVV10's least direct gap, at Γ, is weak: its Kane energy 2|p|²/m is 0.01 eV, as a mean over polarisations (0.02 across c and 0.00 along c). That is summed over the 2 transitions within about 0.03 eV of the lowest. The first transition at that point whose mean Kane energy is 1 eV or more lies 1.40 eV higher.", "The polarisations' onsets lie close together: their spread, from where one reaches 1 per μm to where all do, is 0.05 eV.", "Up to 11 eV, the mean ε₂, smoothed by 0.1 eV, has peaks of 1.2 at 4.5 eV, 1.4 at 5.5 eV, 1.4 at 7.2 eV and 4.2 at 10.3 eV.", "The remaining notes are on the crystal's structure and ground state.", "The magnetic order is undecided, since the lowest states are too close to rank with confidence.", "The gap depends on the order: in r²SCAN+U+rVV10 and on the same k-points, another state, with a net moment of 6.0 μB per formula unit, has a gap that is 0.19 eV narrower."]}, "run_times": {"this_property": ["HSE06 single point with band energies (12 atoms, 25 k-points, bands at 5 k-points, spin-polarised): 70 s on 16 vCPUs (Intel Xeon).", "r²SCAN+U+rVV10 single point with independent-particle optics (12 atoms, 196 k-points, 123 bands, k·p interpolation between the k-points, spin-polarised): 85 s on 16 vCPUs (Intel Xeon).", "r²SCAN+U+rVV10 single point with independent-particle optics (12 atoms, 196 k-points, 1 k-point for the optics, 35 empty bands, spin-polarised): 84 s on 16 vCPUs (Intel Xeon).", "Together these used 64 vCPU-minutes."]}}